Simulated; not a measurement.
{"formula": "Ti2MnIr2ZnAl2", "space_group": "P-4m2", "property": "relaxed structure and formation energy", "method": {"name": "r²SCAN", "program": "dft", "known_error": "On alloys and other crystals with few anions or none in our tests, it missed measured formation enthalpies by 0.05 eV per atom and volumes by 1.5% on average. Its competing phases and elements may have used one too. Put on one zero, their energies agreed within 0.13 meV per atom in nine of ten, but about one magnetic run in fifty ended in another state."}, "notes": ["A learned potential took the relaxation's first steps, and DFT finished it. No distortion of lower symmetry was looked for, except any that an order of spins or orbitals brings, so the crystal may be unstable against one.", "The values with spin–orbit coupling rest on a further run, with no atom moved. All the others leave it out.", "The hull is built from a list of measured and predicted phases of these elements, in the same method. Most of those were relaxed by a learned potential and then loosely by DFT, which in a few left the potential's cell as it was.", "In our tests the cohesive energies of 22 transition metals missed by 0.4 eV per atom on average, and a compound carries its elements' errors in proportion.", "The states at the Fermi level are averaged over about 0.1 eV.", "A label such as Ir1 counts that element's sites, in the structure's order.", "Our list of phases has no other structure of this formula, so none was compared."], "structure": {"cell": {"a": 4.254, "c": 6.11}, "sites": [["Ti", "2g", 0, 0.5, 0.2379], ["Mn", "1a", 0, 0, 0], ["Ir", "1b", 0.5, 0.5, 0], ["Ir", "1d", 0, 0, 0.5], ["Zn", "1c", 0.5, 0.5, 0.5], ["Al", "2g", 0, 0.5, 0.7575]], "relaxed_in": "r²SCAN", "before_relaxation": {"source": "a calculated one from the Open Quantum Materials Database", "space_group": "P-4m2", "cell": {"a": 4.273, "c": 6.151}, "sites": [["Ti", "2g", 0, 0.5, 0.2369], ["Mn", "1a", 0, 0, 0], ["Ir", "1b", 0.5, 0.5, 0], ["Ir", "1d", 0, 0, 0.5], ["Zn", "1c", 0.5, 0.5, 0.5], ["Al", "2g", 0, 0.5, 0.7568]]}}, "values": {"formation_energy_eV_per_atom": -0.747, "energy_above_hull_meV_per_atom": 5, "cohesive_energy_eV_per_atom": 5.18, "band_gap_eV": 0.0, "states_at_fermi_level_per_eV_per_atom": 0.31, "unenhanced_sommerfeld_coefficient_mJ_per_K2_per_mol_of_atoms": 0.74, "density_g_per_cm3": 9.83, "volume_Å3_per_atom": 13.82, "magnetic_order": "none", "list_of_orders": [{"order": "no moments", "energy_meV_per_magnetic_atom": 0}, {"order": "parallel spins (2.9 μB on Mn)", "energy_meV_per_magnetic_atom": 317}], "formation_energy_with_spin_orbit_eV_per_atom": -0.742, "band_gap_with_spin_orbit_eV": 0.0, "states_at_fermi_level_with_spin_orbit_per_eV_per_atom": 0.32, "dimensions_of_bonding": 3, "is_polar": false, "nearest_neighbours_Å": {"Ti–Ir": 2.58, "Ti–Mn": 2.58, "Ir–Al": 2.59, "Mn–Al": 2.59, "Zn–Al": 2.65}, "neighbours": {"Ti": "2 Mn at 2.58 Å, 4 Ir (2 at 2.58 and 2 at 2.66 Å), 2 Zn at 2.66 Å and 5 Al (1 at 2.94 and 4 at 3.01 Å)", "Mn": "4 Ti at 2.58 Å, 4 Al at 2.59 Å and 6 Ir (4 at 3.01 and 2 at 3.06 Å)", "Ir1": "4 Ti at 2.58 Å, 4 Al at 2.59 Å, 4 Mn at 3.01 Å and 2 Zn at 3.06 Å", "Ir2": "4 Al at 2.65 Å, 4 Ti at 2.66 Å, 4 Zn at 3.01 Å and 2 Mn at 3.06 Å", "Zn": "4 Al at 2.65 Å, 4 Ti at 2.66 Å and 6 Ir (4 at 3.01 and 2 at 3.06 Å)", "Al": "2 Mn at 2.59 Å, 4 Ir (2 at 2.59 and 2 at 2.65 Å), 2 Zn at 2.65 Å and 5 Ti (1 at 2.94 and 4 at 3.01 Å)"}, "lowest_mixture_of_other_formulas": [{"formula": "Ti13Ir8Al9", "space_group": "R3m", "share_of_atoms": 0.469, "formation_energy_eV_per_atom": -0.921, "structure_is_by_analogy": true}, {"formula": "MnZn", "space_group": "Pm-3m", "share_of_atoms": 0.188, "formation_energy_eV_per_atom": -0.111, "structure_is_from": "the Materials Project"}, {"formula": "Ir2TiAl", "space_group": "I4/mmm", "share_of_atoms": 0.188, "formation_energy_eV_per_atom": -1.078, "structure_is_from": "OQMD"}, {"formula": "MnIr2Al4", "space_group": "R-3m", "share_of_atoms": 0.109, "formation_energy_eV_per_atom": -0.848, "structure_is_from": "Alexandria"}, {"formula": "MnZn2", "space_group": "P6_3/mmc", "share_of_atoms": 0.047, "formation_energy_eV_per_atom": -0.105, "structure_is_by_analogy": true}], "energy_above_that_mixture_meV_per_atom": 5}, "notes_on_the_results": {"notes": ["The formation energy is relative to ω-Ti (lower in r²SCAN than its usual form), antiferromagnetic δ-Mn (lower in r²SCAN than its usual form), fcc Ir, hcp Zn and fcc Al.", "This is the lowest state found from six collinear starts. The list's distances and energies, per Mn, are from rougher runs with fewer k-points, on the structure relaxed from parallel spins. With the two compared states relaxed and with the full k-points, this state lies 144 meV per Mn below parallel spins. Of the final runs with clear moments, the lowest is antiferromagnetic, with moments of up to 3.6 μB, and lies 50 meV per Mn above the ground state."]}, "run_times": {"relaxation_and_ground_state": ["The learned potential PET-OMat, first guess at the structure, which DFT may not use (8 atoms): 10 s on 4 vCPUs (AMD EPYC).", "r²SCAN single point, 16 runs: from 11 s (8 atoms, 392 k-points, light settings) to 75 s (16 atoms, 200 k-points, spin-polarised, light settings) on 4 vCPUs (AMD EPYC), summing to 6.7 min.", "r²SCAN single point, 10 runs (spin-polarised): from 13 s (16 atoms, 200 k-points, light settings) to 85 s (32 atoms, 128 k-points, light settings) on 16 vCPUs (AMD EPYC), summing to 6.7 min.", "r²SCAN relaxation, 8 runs (spin-polarised): from 15 s (8 atoms, 360 k-points, 2 steps) to 42 s (16 atoms, 180 k-points, 6 steps) on 16 vCPUs (AMD EPYC), summing to 2.9 min.", "r²SCAN single point with band energies (8 atoms, 392 k-points, bands at 193 k-points): 24 s on 4 vCPUs (AMD EPYC).", "r²SCAN single point with density of states (8 atoms, 245 k-points, 1,960-point k-mesh for the density of states): 15 s on 4 vCPUs (AMD EPYC).", "r²SCAN+SOC single point with density of states (8 atoms, 245 k-points, 1,960-point k-mesh for the density of states): 27 s on 16 vCPUs (AMD EPYC).", "Together these used 3.2 vCPU-hours."]}}